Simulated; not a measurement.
{"formula": "LiSrAl3N4", "space_group": "P-1", "property": "relaxed structure and ground state", "method": {"name": "rev-vdW-DF2", "program": "VASP 6.6.1", "in_general": "The crystal is relaxed with density functional theory in VASP, a plane-wave PAW code, using rev-vdW-DF2, a nonlocal van der Waals functional, with spin. DFT starts from a learned potential's guess (PET-MAD or PET-OMat) where that lies near the starting structure, and from the starting structure too where the guess goes far. A few collinear magnetic orders are tried wherever a moment survives, and the relaxation keeps the starting symmetry unless such an order lowers it. All this is at 0 K, for perfectly ordered crystals, without zero-point energy, spin–orbit coupling or a Hubbard U. VASP gives the energies, forces and stresses, and our own optimiser moves the atoms and the cell, with the stress corrected for the finite cutoff."}, "structure": {"cell": {"a": 5.854, "b": 7.489, "c": 9.944, "alpha": 83.62, "beta": 76.84, "gamma": 79.58}, "sites": [["Li", "2i", 0.0331, 0.1755, 0.3869], ["Li", "2i", 0.2924, 0.319, 0.8552], ["Sr", "2i", 0.4772, 0.1157, 0.1285], ["Sr", "2i", 0.496, 0.3663, 0.3728], ["Al", "2i", 0.0311, 0.9385, 0.1247], ["Al", "2i", 0.052, 0.454, 0.6236], ["Al", "2i", 0.0621, 0.7028, 0.8674], ["Al", "2i", 0.3198, 0.057, 0.6], ["Al", "2i", 0.3251, 0.5596, 0.102], ["Al", "2i", 0.3311, 0.7926, 0.3526], ["N", "2i", 0.1172, 0.4156, 0.221], ["N", "2i", 0.1285, 0.1448, 0.9953], ["N", "2i", 0.1506, 0.6329, 0.472], ["N", "2i", 0.1579, 0.9084, 0.7384], ["N", "2i", 0.304, 0.7913, 0.1668], ["N", "2i", 0.3312, 0.2953, 0.6442], ["N", "2i", 0.3383, 0.025, 0.4104], ["N", "2i", 0.3481, 0.5681, 0.9073]], "relaxed_in": "rev-vdW-DF2", "starting_structure": "a calculated one from the Materials Project", "before_relaxation": {"space_group": "P-1", "cell": {"a": 5.885, "b": 7.531, "c": 9.998, "alpha": 83.58, "beta": 76.82, "gamma": 79.55}, "sites": [["Li", "2i", 0.0327, 0.1745, 0.3875], ["Li", "2i", 0.2906, 0.3201, 0.8559], ["Sr", "2i", 0.4762, 0.1165, 0.1283], ["Sr", "2i", 0.4975, 0.3653, 0.3737], ["Al", "2i", 0.0309, 0.9382, 0.1246], ["Al", "2i", 0.052, 0.4543, 0.6234], ["Al", "2i", 0.0642, 0.7037, 0.867], ["Al", "2i", 0.3211, 0.0572, 0.6], ["Al", "2i", 0.3244, 0.559, 0.1023], ["Al", "2i", 0.3319, 0.7915, 0.3521], ["N", "2i", 0.1137, 0.4163, 0.2202], ["N", "2i", 0.1263, 0.1449, 0.9961], ["N", "2i", 0.1512, 0.6319, 0.4711], ["N", "2i", 0.1591, 0.9097, 0.7389], ["N", "2i", 0.302, 0.7906, 0.1673], ["N", "2i", 0.3308, 0.2953, 0.644], ["N", "2i", 0.338, 0.0226, 0.4116], ["N", "2i", 0.3492, 0.5691, 0.9077]]}}, "values": {"volume_Å3_per_atom": 11.57, "density_g_per_cm3": 3.69, "formation_energy_eV_per_atom": -1.324, "band_gap_eV": 2.92, "least_direct_gap_eV": 3.15, "magnetic_order": "none"}, "notes_on_the_results": {"notes": ["Relaxed LiSrAl₃N₄: space group P-1, 36 atoms in the primitive cell, 11.57 Å³ per atom, 3.69 g/cm³", "Neighbours: Li1 and Li2 have 4 N at 1.98 to 2.34 Å [LiN₄, with angles of 89 to 122°]. Sr1 and Sr2 have 8 N at 2.64 to 2.98 Å [SrN₈ cube]. Al1 and Al4 have 4 N at 1.86 to 1.98 Å and 2 Al at 2.63 to 2.66 Å [AlN₄, with angles of 93 to 120°]. Al2, Al3, Al5 and Al6 have 4 N at 1.88 to 1.97 Å and 1 Al at 2.64 to 2.66 Å [AlN₄, with angles of 93 to 120°]. N1 and N3 have 3 Al at 1.88 to 1.96 Å, 1 Li at 2.09 to 2.34 Å and 2 Sr at 2.67 to 2.90 Å. N2, N4, N6, N7 and N8 have 3 Al at 1.86 to 1.98 Å, 1 Li at 1.98 to 2.09 Å and 2 Sr at 2.64 to 2.87 Å. N5 has 3 Al (1 at 1.87 and 2 at 1.89 Å), 1 Li at 2.33 Å and 2 Sr at 2.75 and 2.98 Å. The shortest Li–Al distance is 2.70 Å, Sr–Al 3.10 Å, Sr–Sr 3.18 Å, Li–Sr 3.22 Å and Li–Li 3.28 Å.", "Formation energy: −1.324 eV per atom, from bcc Li (space group Im-3m), fcc Sr (space group Fm-3m), fcc Al (space group Fm-3m) and N₂ molecules.", "Magnetism: no moments survive from a start with parallel spins.", "Band gap (rev-vdW-DF2): 2.92 eV, indirect, from a point near k = (0.13, 0.32, 0.5) to the zone-boundary point k = (0.5, 0.5, 0.5). The least direct gap is 3.15 eV, at a point near k = (0.24, 0.4, 0.53). Here k is in the reciprocal axes of the conventional cell."]}, "run_times": {"this_calculation": ["The learned potential PET-MAD, first guess at the structure, which DFT may not use (36 atoms): 16 s on 4 vCPUs (AMD EPYC).", "VASP, rev-vdW-DF2 single point, 2 runs (36 atoms): 3.7 min (12 k-points, spin-polarised, light settings) and 8.1 min (60 k-points) on 32 vCPUs.", "The learned potential PET-OMat, finite-difference Hessian to precondition DFT's relaxation (36 atoms): 20 s on 4 vCPUs (AMD EPYC).", "VASP, rev-vdW-DF2 relaxation (36 atoms, 12 k-points, 3 steps): 3.1 min on 32 vCPUs (Intel Xeon).", "VASP, rev-vdW-DF2 single point with band energies (36 atoms, 24 k-points, bands at 200 k-points): 14 min on 32 vCPUs (AMD EPYC).", "Together these used 15 vCPU-hours."]}}